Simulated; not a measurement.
{"formula": "SrFeF5", "space_group": "P2_1/c", "property": "magnetic ground state among collinear orders", "method": {"name": "r²SCAN+U (U = 2.5 eV on Fe)", "program": "dft", "known_error": "On oxides and halides with a U in our tests, it told rightly whether a magnet has a net moment or is an antiferromagnet in 158 of 184, missed measured ordered moments by 0.3 μB on average, and gave an order to 10 of 11 that really have none. Its competing phases and elements may have used one too. Put on one zero, their energies agreed within 0.13 meV per atom in nine of ten, but about one magnetic run in fifty ended in another state."}, "notes": ["The moments are spins alone, and a site's is that within a sphere whose radius is about 0.4 of its atom's shortest bond.", "A label such as Fe1 counts that element's sites, in the structure's order.", "In our tests on five chlorides and bromides, the gap in r²SCAN with a U was up to 1.5 eV too narrow. We have tested no fluoride, whose gap may be several eV too narrow."], "caution": "Some of these results are doubtful; see the notes after them.", "structure": {"cell": {"a": 7.048, "b": 7.271, "c": 14.697, "beta": 95.29}, "sites": [["Sr", "4e", 0.0003, 0.1526, 0.1381], ["Sr", "4e", 0.3095, 0.1555, 0.4134], ["Fe", "4e", 0.1893, 0.6829, 0.1247], ["Fe", "4e", 0.4933, 0.6186, 0.3384], ["F", "4e", 0.0036, 0.0117, 0.6081], ["F", "4e", 0.0288, 0.6912, 0.7062], ["F", "4e", 0.0412, 0.6755, 0.5338], ["F", "4e", 0.304, 0.0029, 0.9048], ["F", "4e", 0.3133, 0.1614, 0.2432], ["F", "4e", 0.3167, 0.197, 0.0685], ["F", "4e", 0.3167, 0.5526, 0.2291], ["F", "4e", 0.3428, 0.6687, 0.8499], ["F", "4e", 0.3493, 0.5782, 0.0405], ["F", "4e", 0.3927, 0.6348, 0.6464]], "relaxed_in": "r²SCAN+U (U = 2.5 eV on Fe)", "starting_structure": "a measured one from the Crystallography Open Database"}, "values": {"magnetic_order": "antiferromagnetic", "kind_of_order_is_decided_in_this_method": true, "net_moment_μB_per_formula_unit": 0.0, "site_moments_μB": {"Fe1": [4.06, -4.06], "Fe2": [4.04, -4.04], "F1": [0.09, -0.09], "F2": [0.09, -0.09], "F3": [0.1, -0.1], "F4": [0.09, -0.09], "F5": [0.1, -0.1], "F6": [0.1, -0.1], "F8": [0.12, -0.12], "F9": [0.1, -0.1]}, "list_of_orders": [{"order": "the ground state's order (spins opposed in all of the Fe1–Fe2 pairs at 3.67 Å, all at 3.89 Å, all of the Fe2–Fe2 pairs at 5.05 Å and all of the Fe1–Fe1 pairs at 5.08 Å)", "energy_meV_per_magnetic_atom": -33}, {"order": "spins opposed in all of the Fe1–Fe2 pairs at 3.67 Å, all at 3.89 Å, none of the Fe2–Fe2 pairs at 5.05 Å and none of the Fe1–Fe1 pairs at 5.08 Å", "energy_meV_per_magnetic_atom": -33}, {"order": "spins opposed in all of the Fe1–Fe2 pairs at 3.67 Å, all at 3.89 Å, all of the Fe2–Fe2 pairs at 5.05 Å and none of the Fe1–Fe1 pairs at 5.08 Å", "energy_meV_per_magnetic_atom": -33}, {"order": "parallel spins", "energy_meV_per_magnetic_atom": 0}]}, "ground_state": {"method": "r²SCAN+U", "program": "dft", "energy_above_hull_meV_per_atom": 0}, "notes_on_the_results": {"notes": ["By their coarse meshes of k-points, the list's energies can be several meV off.", "Spins are opposed in all of the Fe1–Fe2 pairs at 3.66 Å and in all at 3.89 Å. The pairs that F bridges at over 140° are Fe–F–Fe at 3.89 Å (156°), all opposed.", "This is the lowest state found from 54 collinear starts. The list's distances and energies, per Fe, are from rougher runs with fewer k-points, on the structure relaxed from parallel spins. With the two compared states relaxed and with the full k-points, this state lies 34 meV per Fe below parallel spins. The list leaves out further states, from −32 up."]}}